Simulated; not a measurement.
{"formula": "Tl4Y3PuSe8", "space_group": "R-3m", "property": "effective masses", "method": {"name": "r²SCAN+rVV10 without spin–orbit coupling or phonons, as the bare bands' conductivity masses, averaged over each edge's carriers at 300 K", "program": "The DFT code and BoltzTraP2 26.3.1"}, "notes": ["A carrier's mass is the harmonic mean over directions.", "The distance to the next band is the least at one k-point, among the states within 0.1 eV of the edge.", "The masses are averaged over magnetic domains.", "The moments are held in their order, which a real crystal may have lost at 300 K. Another order, even of nearly the same energy, can halve or double a heavy mass.", "Values are capped at 50 mₑ. A heavier mass is only rough, and the interpolation's noise can make it far too light.", "The calculated cell is nearly 8 copies of a smaller one. That folds the bands, so the next band can be the same one, brought from another wavevector.", "In reality an actinide's 5f bands are much changed by spin–orbit coupling and by correlation, which are left out, so the figures for any edge that is made of them are only a rough guide.", "The remaining notes are on the crystal's structure and ground state.", "A partly filled 5f shell has several states in r²SCAN, and a calculation can end in one that is up to 0.1 eV per atom above the lowest, with another gap and another ranking of the magnetic orders.", "r²SCAN puts the filled 5f levels of plutonium too high and the empty ones too low, so the real gap may be much wider than r²SCAN's.", "With spin–orbit coupling a gap in r²SCAN+rVV10 is usually too narrow, so it needn't be nearer the real one than the gap without.", "r²SCAN+rVV10 can choose the wrong magnetic order, or give one to a crystal that really has none."], "caution": "Some of these results are doubtful; see the notes after them.", "values": {"electron_mass_mₑ": 11, "electron_masses_by_direction_mₑ": {"in the ab plane": 7.6, "along c": "over 50"}, "electron_density_of_states_mass_mₑ": 9.7, "effective_density_of_conduction_states_at_300_K_per_cm3": 7.6e+20, "distance_to_the_next_conduction_band_of_its_spin_eV": 0.01, "hole_mass_mₑ": "over 50", "hole_masses_by_direction_mₑ": {"in the ab plane": "over 50", "along c": 50}, "hole_density_of_states_mass_mₑ": 8.1, "effective_density_of_valence_states_at_300_K_per_cm3": 5.8e+20, "distance_to_the_next_valence_band_of_its_spin_eV": 0.05}, "structure": {"cell": {"a": 8.341, "c": 23.008}, "sites": [["Tl", "3a", 0, 0, 0], ["Tl", "9e", 0.5, 0, 0], ["Y", "9d", 0.5, 0, 0.5], ["Pu", "3b", 0, 0, 0.5], ["Se", "6c", 0, 0, 0.2354], ["Se", "18h", 0.1643, 0.8357, 0.0976]], "relaxed_in": "r²SCAN+rVV10", "starting_structure": "a calculated one from the Alexandria database"}, "ground_state": {"method": "r²SCAN+rVV10", "program": "dft", "energy_above_hull_meV_per_atom": 0, "magnetic_order": "antiferromagnetic"}, "notes_on_the_results": {"notes": ["Electrons: 7.64 mₑ in the ab plane and 250 along c, with a harmonic mean of 11.3. Their density-of-states mass, with all bands and valleys, is 9.74 mₑ. At the edge's own wavevector, the next band of its spin lies 0.09 eV higher. Among the states within 0.1 eV of the edge, that vertical distance falls to about 0.01 eV.", "Holes: 110 mₑ in the ab plane and 49.9 along c, with a harmonic mean of 78. Their density-of-states mass, with all bands and valleys, is 8.11 mₑ. At the edge's own wavevector, the next band of its spin lies 0.05 eV lower. Among the states within 0.1 eV of the edge, that vertical distance is no smaller.", "The gap of these bands, 0.93 eV, is well under HSE06's, 1.84, so their edges may be other states than the real ones, or have other shapes.", "The remaining notes are on the crystal's structure and ground state.", "The ground state's moments on plutonium are the spins alone, without the orbital moments that spin–orbit coupling brings. The real moments on plutonium, and their order, may be quite different, or they may vanish.", "The ground state's band edges weren't searched for again with spin–orbit coupling, so its gap with that may be too wide."], "on_the_method": {"known_error": "We have no test on magnets or on bands as narrow as its electrons' and holes', whose masses depend strongly on the functional, and whose real carriers often hop as small polarons."}}, "run_times": {"this_property": ["r²SCAN+rVV10 single point with band energies, 7 runs (32 atoms, 50 k-points, spin-polarised): from 4.6 min (bands at 1 k-point) to 55 min (bands at 320 k-points) on 16 vCPUs (Intel Xeon), summing to 1.9 h.", "BoltzTraP2, band interpolation and Boltzmann transport (32 atoms, 14 bands, 392 irreducible k-points): 13 s on 4 vCPUs (AMD EPYC).", "Together these used 30 vCPU-hours."]}}